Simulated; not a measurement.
{"guest": "O", "face": "Co(0001)", "about": "O in place of Co, from the face inwards. That bears on whether it gathers at the face of a growing film of Co, or is buried in it.", "method": "Plane-wave PAW DFT in VASP 6.6.1, with its usual datasets at 450 eV. rev-vdW-DF2 made the structures, from the proposals of the learned potential PET-MAD. RPBE, BEEF-vdW and r²SCAN+rVV10 are single points on those, with all lengths scaled to each one's own lattice. The face is an ideal one, in a small cell with no other defect, and energies are electronic unless they say otherwise. The slab is Co54, 10.0 Å thick with its lowest 18 atoms held, in a cell of 0.48 nm² by 23.5 Å. Its k-mesh is 3×3 for structures and 5×5 for energies, which are extrapolated from a Gaussian smearing of 0.2 eV, and have a dipole correction. The slab is a ferromagnet in every run, and rev-vdW-DF2's nonlocal term has its form for spin. Against rev-vdW-DF2's, lengths are +1.7% in RPBE, +1.2% in BEEF-vdW, -0.2% in r²SCAN+rVV10. The guest is counted from H2O less H2, in the gas, and the atom that it replaces from ferromagnetic solid Co.", "search": "One Co atom was replaced in each of 3 of its planes. At each site, PET-MAD relaxed 32 starts up to 1.5 Å off the site, and DFT the lowest one or two that stayed within 2.4 Å of it and left the other atoms on theirs. Any structure in which whole planes of the film had slid was set aside, even if lower, since these values are for the unfaulted film. The guest may be lower between the atoms, on top of the face, or where a neighbour has filled the site, none of which is sought here, and nor is any barrier.", "known_errors": ["Our check against measurements, mostly quoted ones, had only lone atoms in pure metals, with no halogen and only two on a lattice site. It added the interstitials' zero-point energies. For the deepest H's energy against the enthalpy of solution in the bulk, in 14 cases (H), rev-vdW-DF2 was off by a mean 0.11 eV (24% of their mean size), and by 21% in the changes between them, which met our mark. The first figure is 42% in RPBE, 52% in BEEF-vdW and 23% in r²SCAN+rVV10. For the face's state against the deepest, beside the enthalpy of segregation, in 15 cases (C, S, Si and H), rev-vdW-DF2 was off by a mean 0.29 eV (23% of their mean size), and by 56% in the changes between them, which missed our mark. The first figure is 25% in RPBE, 25% in BEEF-vdW and 30% in r²SCAN+rVV10. Those on a lattice site were off by 0.70 eV (50%) and 0.75 eV (79%), against measurements that we had marked beforehand as weak.", "In random samples, the differences between a case's states and tops moved by a mean 0.01 eV (1% of their mean size) and at most 0.10 eV, in 174 cases, with two more k-points each way in rev-vdW-DF2. Lone atoms' formation energies then moved by a mean 0.01 eV (1% of their mean size) and at most 0.14 eV, in 171 cases. The Bader charges' grid wasn't tested.", "Our DFT code, a second code with its own datasets, differed on the energies between states and tops by a mean 0.02 eV (1% of their mean size) and at most 0.14 eV, in 122 cases, and in r²SCAN+rVV10 by a mean 0.02 eV (1% of their mean size) and at most 0.15 eV, in 122 cases. It didn't repeat the formation energies.", "On lattice sites, a larger slab moved those differences in rev-vdW-DF2 by a mean 0.11 eV (13% of their mean size) and at most 0.53 eV, in 18 cases, and the formation energies by a mean 0.09 eV (5% of their mean size) and at most 0.59 eV, in 20 cases.", "Between the atoms, a larger slab moved those differences in rev-vdW-DF2 by a mean 0.08 eV (4% of their mean size) and at most 0.37 eV, in 9 cases, and the formation energies by a mean 0.05 eV (4% of their mean size) and at most 0.20 eV, in 9 cases.", "With three times the starts, on the same potential, 1 of 119 states and 1 of 15 tops were new or over 0.05 eV lower."], "sites": [{"site_under_the_outermost_atoms_Å": 0.0, "the_guest_lies": "beside or over the vacancy, rather than in it", "formation_energy_eV": {"rev-vdW-DF2": 1.13, "RPBE": 1.45, "BEEF-vdW": 1.22, "r²SCAN+rVV10": 1.13, "range": "0.32 eV, 26% of their mean size", "signs": "agree"}, "energy_over_that_at_4.0_Å_eV": {"rev-vdW-DF2": -1.91, "RPBE": -1.93, "BEEF-vdW": -1.94, "r²SCAN+rVV10": -1.82, "range": "0.12 eV, 6% of their mean size", "signs": "agree"}, "in_rev-vdW-DF2": {"move_off_the_site_Å": 1.33, "height_over_the_clean_face's_outermost_atoms_Å": 0.77, "nearest_neighbours_Å": {"Co": [1.81, 1.94, 1.95]}, "bader_charge_e": -0.93, "largest_move_of_a_film_atom_Å": 0.41, "change_of_the_cell's_moment_μB": -0.8, "it_and_its_neighbours_Å": "O 0.00 0.00 0.77; Co -1.66 -0.02 0.04; Co 0.06 1.79 0.04; Co 0.00 -1.82 0.08"}}, {"site_under_the_outermost_atoms_Å": 1.9, "the_guest_lies": "beside or over the vacancy, rather than in it", "formation_energy_eV": {"rev-vdW-DF2": 3.1, "RPBE": 3.41, "BEEF-vdW": 3.27, "r²SCAN+rVV10": 3.02, "range": "0.39 eV, 12% of their mean size", "signs": "agree"}, "energy_over_that_at_4.0_Å_eV": {"rev-vdW-DF2": 0.06, "RPBE": 0.04, "BEEF-vdW": 0.11, "r²SCAN+rVV10": 0.07, "range": "0.07 eV, of values near zero", "signs": "agree"}, "in_rev-vdW-DF2": {"move_off_the_site_Å": 1.57, "height_over_the_clean_face's_outermost_atoms_Å": -0.95, "nearest_neighbours_Å": {"Co": [1.85, 1.85, 1.93, 1.93, 1.94]}, "bader_charge_e": -1.0, "largest_move_of_a_film_atom_Å": 0.22, "change_of_the_cell's_moment_μB": -0.9, "it_and_its_neighbours_Å": "O 0.00 0.00 -0.95; Co 0.13 -1.53 0.08; Co -1.26 0.87 0.08; Co 0.16 1.61 -2.00; Co 1.47 -0.67 -2.00; Co 1.45 0.84 0.03"}}, {"site_under_the_outermost_atoms_Å": 4.0, "the_guest_lies": "beside or over the vacancy, rather than in it", "formation_energy_eV": {"rev-vdW-DF2": 3.04, "RPBE": 3.37, "BEEF-vdW": 3.15, "r²SCAN+rVV10": 2.95, "range": "0.42 eV, 13% of their mean size", "signs": "agree"}, "in_rev-vdW-DF2": {"move_off_the_site_Å": 0.84, "height_over_the_clean_face's_outermost_atoms_Å": -3.95, "nearest_neighbours_Å": {"Co": [1.89, 1.89, 2.05, 2.05]}, "bader_charge_e": -0.94, "largest_move_of_a_film_atom_Å": 0.1, "change_of_the_cell's_moment_μB": -0.8, "it_and_its_neighbours_Å": "O 0.00 0.00 -3.95; Co 0.55 1.81 -3.96; Co 1.85 -0.43 -3.96; Co 0.47 0.27 -1.97; Co 0.49 0.28 -5.92"}}], "doubts": ["Some of these results are doubtful; see the notes after them."], "notes_on_the_results": {"doubts": ["The state at 0.0 Å isn't the lowest that was found. A structure with the guest over 2.4 Å from the site lies 0.41 eV lower, in rev-vdW-DF2 on the structures' mesh, and such structures weren't sought for themselves.", "The state at 1.9 Å isn't the lowest that was found. A structure with the guest over 2.4 Å from the site lies 1.59 eV lower, in rev-vdW-DF2 on the structures' mesh, and such structures weren't sought for themselves."]}, "run_times": ["rev-vdW-DF2 single points on a crystal at several volumes in VASP (2 atoms): 432 s on 16 vCPUs (AMD EPYC).", "RPBE single points on a crystal at several volumes in VASP (2 atoms): 76 s on 16 vCPUs (AMD EPYC).", "BEEF-vdW single points on a crystal at several volumes in VASP (2 atoms): 399 s on 16 vCPUs (AMD EPYC).", "r²SCAN+rVV10 single points on a crystal at several volumes in VASP (2 atoms): 214 s on 16 vCPUs (AMD EPYC).", "a search with the learned potential PET-MAD, 4 runs (54 atoms): 39 to 331 s each on 16 vCPUs (AMD EPYC, Intel Xeon).", "rev-vdW-DF2 relaxation of a slab in VASP, with the learned potential PET-MAD choosing the steps, 8 runs (54 atoms): 1,982 to 3,429 s each on 16 vCPUs (AMD EPYC, Intel Xeon).", "rev-vdW-DF2 single point on a slab in VASP, with Bader's charges by critic2, 5 runs (54 atoms): 1,776 to 5,067 s each on 16 vCPUs (AMD EPYC).", "RPBE, BEEF-vdW and r²SCAN+rVV10 single points on a slab in VASP, 4 runs (54 atoms): 6,927 to 22,603 s each on 16 vCPUs (AMD EPYC, Intel Xeon).", "rev-vdW-DF2 relaxation of a molecule, and its single points in four functionals, in VASP, 2 runs (2 to 3 atoms): 132 to 209 s each on 16 vCPUs (AMD EPYC)."]}